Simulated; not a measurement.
{"formula": "Cs2RuO3", "space_group": "P-62c", "property": "magnetic ground state among collinear orders", "method": {"name": "r²SCAN+rVV10", "program": "dft", "known_error": "On insulators without a U in our tests, it told rightly whether a magnet has a net moment or is an antiferromagnet in 124 of 135, missed measured ordered moments by 0.4 μB on average, and gave an order to 9 of 22 that really have none. Its competing phases and elements may have used any of our builds. Put on one zero, their energies agreed within 0.13 meV per atom in nine of ten, but about one magnetic run in fifty ended in another state."}, "notes": ["The moments are spins alone, and a site's is that within a sphere whose radius is about 0.4 of its atom's shortest bond. That holds only a third to three quarters of a 4d or 5d ion's spin.", "Without a U, the gap in r²SCAN+rVV10 of a compound with moments on an open d shell can be several times too narrow."], "caution": "Some of these results are doubtful; see the notes after them.", "values": {"magnetic_order": "antiferromagnetic", "kind_of_order_is_decided_in_this_method": true, "net_moment_μB_per_formula_unit": 0.0, "site_moments_μB": {"Ru": [0.87, -0.87], "O": [0.19, -0.19]}, "list_of_orders": [{"order": "the ground state's order (spins opposed in all of the Ru–Ru pairs at 5.60 Å and none at 6.79 Å)", "energy_meV_per_magnetic_atom": -1.3}, {"order": "spins opposed in 1/3 of the Ru–Ru pairs at 5.60 Å and 2/3 at 6.79 Å", "energy_meV_per_magnetic_atom": -1.2}, {"order": "spins opposed in half of the Ru–Ru pairs at 5.60 Å and none at 6.79 Å", "energy_meV_per_magnetic_atom": -0.8}, {"order": "spins opposed in half of the Ru–Ru pairs at 5.60 Å and 2/3 at 6.79 Å", "energy_meV_per_magnetic_atom": -0.8}, {"order": "parallel spins", "energy_meV_per_magnetic_atom": 0}]}, "structure": {"cell": {"a": 6.787, "c": 8.014}, "sites": [["Cs", "2a", 0, 0, 0], ["Cs", "2c", "1/3", "2/3", 0.25], ["Ru", "2d", "2/3", "1/3", 0.25], ["O", "6h", 0.3719, 0.1347, 0.25]], "relaxed_in": "r²SCAN+rVV10", "starting_structure": "a calculated one, made by putting other elements into a structure from the Materials Project or the Crystallography Open Database and relaxing it with the learned potential PET-OMat"}, "ground_state": {"method": "r²SCAN+rVV10", "program": "dft", "energy_above_hull_meV_per_atom": 25}, "notes_on_the_results": {"notes": ["By their coarse meshes of k-points, the list's energies can be several meV off.", "Spins are opposed in all of the Ru–Ru pairs at 5.60 Å and in none at 6.79 Å. The spins form alternating (001) layers, 4.0 Å apart.", "This is the lowest state found from seven collinear starts. The list's distances and energies, per Ru, are from rougher runs with fewer k-points, on the structure relaxed from parallel spins. With the full k-points, and relaxed only where that promised a gain, this state lies 1.3 meV per Ru below parallel spins. Relaxing this order promised next to no gain, so its structure is the one to which the parallel start relaxed. The list leaves out further states, from −0.1 up.", "The ground state leaves out spin–orbit coupling, which is strong on Ru, and can change or remove the moments, and with them the order and any gap."]}}